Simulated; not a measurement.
{"formula": "PuIn2Bi", "space_group": "P4/mmm", "property": "altermagnetism and spin splitting", "method": {"name": "r²SCAN+rVV10", "program": "dft", "known_error": "Its classing of a given order agreed with a second analysis for all 137 antiferromagnets in our tests, so it is as sure as the calculated order and structure."}, "notes": ["These values belong to the calculated collinear order, which may well not be the real one, and another order would have others.", "In the calculated order, spins are opposed in half of the Pu–Pu pairs at 4.64 Å and in all at 4.88 Å. The real crystal's pattern can be another.", "The values leave out spin–orbit coupling.", "The remaining notes are on the crystal's structure and ground state.", "A partly filled 5f shell has several states in r²SCAN, and a calculation can end in one that is up to 0.1 eV per atom above the lowest, with another gap and another ranking of the magnetic orders. In our tests, r²SCAN's volumes for metals with moments on plutonium ran from 6% too small to 10% too large.", "The moments on plutonium are the spins alone, without the orbital moment, which opposes the spin and is usually as large or larger. The real moments on plutonium, and their order, may be quite different, and in many such metals they vanish. With five 5f electrons plutonium's real moment is about 1 μB at most, and with six it is zero, so a larger spin here doesn't mean a larger real moment.", "DFT can miss strong correlation in the 5f bands of plutonium, so the real states at the Fermi level may be quite different.", "r²SCAN+rVV10 can give a metal moments that are too large, or that the real one lacks, and can choose the wrong order."], "caution": "The crystal's structure or ground state is in some doubt; see the notes after the results.", "structure": {"cell": {"a": 4.636, "c": 4.879}, "sites": [["Pu", "1a", 0, 0, 0], ["In", "2e", 0, 0.5, 0.5], ["Bi", "1c", 0.5, 0.5, 0]], "relaxed_in": "r²SCAN+rVV10", "starting_structure": "a calculated one from the Alexandria database"}, "values": {"is_altermagnet": false, "largest_spin_moment_within_a_sphere_μB": 5.35}, "ground_state": {"method": "r²SCAN+rVV10", "program": "dft", "energy_above_hull_meV_per_atom": 0, "magnetic_order": "antiferromagnetic"}, "notes_on_the_results": {"notes": ["It isn't an altermagnet, since a translation takes one spin's atoms to the other's, which makes the two spins' bands the same at every k-point. None of the orders that were searched is one.", "The remaining notes are on the crystal's structure and ground state.", "In its magnetic order, a distortion strains the crystal by up to 0.5%, which is averaged out in the structure that is given."]}}